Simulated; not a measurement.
{"formula": "Na2Hf(OH)6", "space_group": "R-3", "property": "lattice thermal conductivity", "of": {"temperature_K": 300}, "method": {"name": "harmonic phonons by finite displacements in r²SCAN+rVV10", "program": "Our DFT code for the forces and phonopy 4.13 for the interpolation, with our own scripts for the force constants and sums", "known_error": "In our tests of r²SCAN, 11 of 136 crystals with a measured structure had an imaginary mode, and in 7 crystals whose lowest mode was at 20i to 73i cm⁻¹, VASP's lay within 9 cm⁻¹ of it."}, "notes": ["Wavevectors q are in the reciprocal axes of the conventional cell.", "The values leave out spin–orbit coupling.", "The remaining notes are on the crystal's structure and ground state.", "The gap in r²SCAN+rVV10 is typically 20 to 30% too narrow, by our tests."], "caution": "Some of these results are doubtful; see the notes after them.", "values": {"conductivity_W_per_m_K": null}, "structure": {"cell": {"a": 5.913, "c": 14.005}, "sites": [["Na", "6c", 0, 0, 0.332], ["Hf", "3a", 0, 0, 0], ["O", "18f", 0.0037, 0.2966, 0.0819], ["H", "18f", -0.0266, 0.7034, 0.8499]], "relaxed_in": "r²SCAN+rVV10", "starting_structure": "a measured one from the Crystallography Open Database"}, "ground_state": {"method": "r²SCAN+rVV10", "program": "our DFT code", "energy_above_hull_meV_per_atom": 11, "magnetic_order": "none"}, "notes_on_the_results": {"notes": ["No conductivity was calculated, since the Boltzmann equation needs every phonon to be real.", "There are imaginary modes at 4 of the 4 wavevectors that were calculated. The lowest calculated mode is 236i cm⁻¹ at q = (0, 0, 3/2). It has 93% of its kinetic energy on H, and moves the atoms mostly perpendicular to c. H moves furthest. So the crystal would distort at 0 K, unless zero-point motion prevents it. Heat can make such a structure stable, which harmonic phonons can't show."]}, "run_times": {"this_property": ["Our DFT code, r²SCAN+rVV10 single point, 17 runs (15 atoms, 4×4×4 k-mesh): 10 to 20 s each on 4 vCPUs (AMD EPYC), summing to 4.5 min.", "Our DFT code, r²SCAN+rVV10 single point, 56 runs (30 atoms, 32 k-points): 5 to 11 s each on 16 vCPUs (AMD EPYC), summing to 7.7 min.", "Our DFT code, r²SCAN DFPT permittivity and Born charges with their ground state (15 atoms, 4×4×4 k-mesh, further k-points of its own for the field's response): 7 s on 16 vCPUs (Intel Xeon).", "phonopy, phonon spectrum and thermal properties from given force constants (15 atoms): 4 s on 4 vCPUs (AMD EPYC).", "phonopy, phonon density of states from given force constants (15 atoms): 3 s on 4 vCPUs (AMD EPYC).", "Together these used 2.4 vCPU-hours."]}}